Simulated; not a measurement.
{"formula": "RhH2Cl6", "space_group": "C2/c", "property": "effective masses", "method": {"name": "r²SCAN+rVV10 without spin–orbit coupling or phonons, as the bare bands' conductivity masses, averaged over each edge's carriers at 300 K", "program": "The DFT code and BoltzTraP2 26.3.1"}, "notes": ["A carrier's mass is the harmonic mean over directions.", "The distance to the next band is the least at one k-point, among the states within 0.1 eV of the edge.", "The moments are held in their order, which a real crystal may have lost at 300 K. Another order, even of nearly the same energy, can halve or double a heavy mass.", "Coordinates of k are in the reciprocal axes of the conventional cell.", "The remaining notes are on the crystal's structure and ground state.", "Without a U, the gap in r²SCAN+rVV10 of a compound with moments on an open d shell can be several times too narrow.", "r²SCAN+rVV10 can choose the wrong magnetic order, or give one to a crystal that really has none."], "caution": "Some of these results are doubtful; see the notes after them.", "structure": {"cell": {"a": 12.109, "b": 10.638, "c": 5.96, "beta": 98.63}, "sites": [["Rh", "4e", 0, 0.0857, 0.25], ["H", "8f", 0.123, 0.4773, 0.7929], ["Cl", "8f", 0.1064, 0.0782, 0.6136], ["Cl", "8f", 0.1163, 0.2287, 0.1352], ["Cl", "8f", 0.1298, 0.4091, 0.614]], "relaxed_in": "r²SCAN+rVV10", "starting_structure": "a calculated one from the Alexandria database"}, "values": {"electron_mass_mₑ": 16, "electron_masses_by_direction_mₑ": {"at 4° from a": 11, "along b": 17, "at 4° from the normal to the ab plane": 27}, "electron_density_of_states_mass_mₑ": 9.9, "effective_density_of_conduction_states_at_300_K_per_cm3": 7.8e+20, "conduction_bottom_at": "zone-boundary point k = (1, 0, −0.5)", "distance_to_the_next_conduction_band_of_its_spin_eV": 1.52, "hole_mass_mₑ": 6.1, "hole_masses_by_direction_mₑ": {"along c": 2.5, "normal to the bc plane": 20, "along b": 23}, "hole_density_of_states_mass_mₑ": 5.9, "effective_density_of_valence_states_at_300_K_per_cm3": 3.6e+20, "valence_top_at": "zone-boundary point k = (1, 0, 0)", "distance_to_the_next_valence_band_of_its_spin_eV": 0.09}, "ground_state": {"method": "r²SCAN+rVV10", "program": "dft", "energy_above_hull_meV_per_atom": 72, "magnetic_order": "antiferromagnetic"}, "notes_on_the_results": {"notes": ["The conduction band comes within 0.02 eV of its bottom at the zone-boundary point k = (1, 0, 0) too.", "The gap of these bands, 0.22 eV, is well under HSE06's, 1.25, so their edges may be other states than the real ones, or have other shapes.", "The remaining notes are on the crystal's structure and ground state.", "The ground state leaves out spin–orbit coupling, which is strong on Rh, and can change or remove the moments, and with them the order and any gap."], "on_the_method": {"known_error": "We have no test on magnets or on bands as narrow as its electrons' and holes', whose masses depend strongly on the functional, and whose real carriers often hop as small polarons."}}, "run_times": {"this_property": ["r²SCAN+rVV10 single point with band energies, 4 runs (18 atoms, 120 k-points, spin-polarised): from 38 s (bands at 44 k-points) to 1.9 min (bands at 320 k-points) on 16 vCPUs (Intel Xeon), summing to 5.5 min.", "BoltzTraP2, band interpolation and Boltzmann transport (18 atoms, 10 bands, 202 irreducible k-points): 5 s on 4 vCPUs (Intel Xeon).", "Together these used 89 vCPU-minutes."]}}